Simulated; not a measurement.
{"formula": "LaYPd2Ga2", "space_group": "P-3m1", "property": "relaxed structure and formation energy", "method": {"name": "r²SCAN", "program": "dft", "known_error": "On alloys and other crystals with few anions or none in our tests, it missed measured formation enthalpies by 0.05 eV per atom and volumes by 1.5% on average. Its competing phases and elements may have used any of our builds. Put on one zero, their energies agreed within 0.13 meV per atom in nine of ten, but about one magnetic run in fifty ended in another state."}, "notes": ["A learned potential took the relaxation's first steps, and DFT finished it. No distortion of lower symmetry was looked for, except any that an order of spins or orbitals brings, so the crystal may be unstable against one.", "The hull is built from a list of measured and predicted phases of these elements, in the same method. Most of those were relaxed by a learned potential and then loosely by DFT, which in a few left the potential's cell as it was.", "In our tests the cohesive energies of 22 transition metals missed by 0.4 eV per atom on average, and a compound carries its elements' errors in proportion.", "The states at the Fermi level are averaged over about 0.1 eV.", "Our list of phases has no other structure of this formula, so none was compared."], "structure": {"cell": {"a": 4.497, "c": 7.313}, "sites": [["La", "1a", 0, 0, 0], ["Y", "1b", 0, 0, 0.5], ["Pd", "2d", "1/3", "2/3", 0.2807], ["Ga", "2d", "1/3", "2/3", 0.7205]], "relaxed_in": "r²SCAN", "before_relaxation": {"source": "a calculated one from the Alexandria database", "space_group": "P-3m1", "cell": {"a": 4.553, "c": 7.167}, "sites": [["La", "1a", 0, 0, 0], ["Y", "1b", 0, 0, 0.5], ["Pd", "2d", "1/3", "2/3", 0.278], ["Ga", "2d", "1/3", "2/3", 0.7217]]}}, "values": {"formation_energy_eV_per_atom": -0.886, "energy_above_hull_meV_per_atom": 32, "cohesive_energy_eV_per_atom": 4.54, "band_gap_eV": 0.0, "states_at_fermi_level_per_eV_per_atom": 0.82, "unenhanced_sommerfeld_coefficient_mJ_per_K2_per_mol_of_atoms": 1.94, "density_g_per_cm3": 7.52, "volume_Å3_per_atom": 21.34, "magnetic_order": "none", "dimensions_of_bonding": 3, "is_polar": false, "nearest_neighbours_Å": {"Pd–Ga": 2.6, "Y–Pd": 3.05, "La–Ga": 3.3}, "neighbours": {"La": "6 Ga at 3.30 Å, 6 Pd at 3.31 Å and 2 Y at 3.66 Å", "Y": "6 Pd at 3.05 Å, 6 Ga at 3.06 Å and 2 La at 3.66 Å", "Pd": "4 Ga (3 at 2.60 and 1 at 3.22 Å), 3 Y at 3.05 Å and 3 La at 3.31 Å", "Ga": "4 Pd (3 at 2.60 and 1 at 3.22 Å), 3 Y at 3.06 Å and 3 La at 3.30 Å"}, "lowest_mixture_of_other_formulas": [{"formula": "LaPdGa", "space_group": "Pnma", "share_of_atoms": 0.5, "formation_energy_eV_per_atom": -0.89, "structure_is_by_analogy": true}, {"formula": "YPdGa", "space_group": "Pnma", "share_of_atoms": 0.5, "formation_energy_eV_per_atom": -0.944, "structure_is_from": "the Materials Project"}], "energy_above_that_mixture_meV_per_atom": 32}, "notes_on_the_results": {"notes": ["The formation energy is relative to double hcp La, hcp Y (ferromagnetic in r²SCAN, unlike the real metal; the moments lower that metal by about 40 meV per Y atom), fcc Pd (ferromagnetic in r²SCAN, unlike the real metal; the moments lower that metal by about 10 meV per Pd atom) and α-Ga.", "No lower state came from starting with parallel or opposed spins."]}, "run_times": {"relaxation_and_ground_state": ["The learned potential PET-MAD, first guess at the structure, which DFT may not use (6 atoms): 14 s on 4 vCPUs (AMD EPYC).", "r²SCAN single point, 8 runs (6 atoms): from 7 s (288 k-points, light settings) to 13 s (847 k-points) on 4 vCPUs (AMD EPYC), summing to 84 s.", "r²SCAN single point, 2 runs (12 atoms, 144 k-points, spin-polarised, light settings): 10 s each on 16 vCPUs (AMD EPYC).", "r²SCAN relaxation (6 atoms, 375 k-points, 5 steps): 16 s on 4 vCPUs (AMD EPYC).", "r²SCAN relaxation (6 atoms, 847 k-points, 4 steps): 9 s on 16 vCPUs (AMD EPYC).", "r²SCAN single point with band energies (6 atoms, 450 k-points, bands at 202 k-points): 20 s on 4 vCPUs (AMD EPYC).", "Together these used 17 vCPU-minutes."]}}